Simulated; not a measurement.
{"formula": "Cs2RbNpCl6", "space_group": "P2_1/c", "property": "magnetic ordering temperature, exchange couplings and magnons", "method": {"name": "r²SCAN+U (U = 1 eV on Np) fit to collinear orders' energies, with a classical Monte Carlo", "program": "The DFT code and UppASD 6.0.2", "known_error": "Our tests had too few crystals with such spins to give its error."}, "notes": ["These values belong to the calculated collinear order, which may well not be the real one, and another order would have others.", "The couplings are from the energies of collinear orders, with the relaxed crystal held. 13 runs were made, in cells of up to 40 atoms. The k-meshes have 8 to 18 points.", "The remaining notes are on the crystal's structure and ground state.", "The ground state's moments on neptunium are the spins alone, without the orbital moments that spin–orbit coupling brings. The real moments on neptunium, and their order, may be quite different, or they may vanish.", "With spin–orbit coupling a gap in r²SCAN+U is usually too narrow, so it needn't be nearer the real one than the gap without.", "r²SCAN+U can choose the wrong magnetic order, or give one to a crystal that really has none."], "caution": "Some of these results are doubtful; see the notes after them.", "values": {"curie_temperature_K": null}, "structure": {"cell": {"a": 7.93, "b": 8.419, "c": 13.891, "beta": 124.56}, "sites": [["Cs", "4e", 0.2294, 0.0652, 0.7513], ["Rb", "2a", 0, 0, 0], ["Np", "2d", 0.5, 0, 0.5], ["Cl", "4e", 0.1727, 0.1831, 0.4524], ["Cl", "4e", 0.2739, 0.7248, 0.4493], ["Cl", "4e", 0.3651, 0.0353, 0.27]], "relaxed_in": "r²SCAN+U (U = 1 eV on Np)", "starting_structure": "a calculated one from the Alexandria database"}, "ground_state": {"method": "r²SCAN+U", "program": "dft", "energy_above_hull_meV_per_atom": 9, "magnetic_order": "ferromagnetic", "kind_of_order_is_decided_in_this_method": false}, "notes_on_the_results": {"notes": ["The fit is too poor for any of the figures below to be given as a value. Such a misfit comes from couplings of more than two spins, from orbitals that are filled differently in different orders, or from longer couplings than could be fitted.", "They are fitted to E = −Σ J e·e over pairs of unit vectors, so a positive J favours parallel spins. There are 4 couplings, out to 8.4 Å, which take in those of longer bonds. Of the couplings, 2 are too small to tell from none, and taken as none. The fit misses the energies by 0.00 meV per spin, where those energies span 0.02 meV per spin. The spins are Np 4.0 μB, by the orders' net moments. Spin–orbit coupling is left out, and the functional describes the f moments of Np badly, so what follows may be far from the truth.", "No coupling reaches 0.01 meV, so its spins are as good as free, and there are no values.", "The remaining notes are on the crystal's structure and ground state.", "The magnetic order is undecided, since the lowest states are too close to rank with confidence. The spins lie 7.9 Å or more apart and hardly couple, so they would be paramagnetic at all but the lowest temperatures."]}, "run_times": {"this_property": ["r²SCAN+U single point, 13 runs (spin-polarised): from 38 s (40 atoms, 9 k-points) to 2.4 min (40 atoms, 8 k-points) on 16 vCPUs, summing to 17 min."]}}